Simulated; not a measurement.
{"material": "PtIn₂ on 6H-SiC(0001)", "family": "contacts to silicon carbide", "design": {"semiconductor": "6H-SiC", "face": "(0001)", "contact": "PtIn2"}, "name": "PtIn₂ on 6H-SiC(0001)", "semiconductor": "6H-SiC", "semiconductor_face": "(0001)", "contact": "PtIn2", "contact_structure": "relaxed from COD 9009697", "contact_space_group": "Fm-3m", "spin": "none, so any magnetic order is left out", "terminating_element": null, "segregated_element": null, "method": "Periodic cells of alternating semiconductor and contact, each with two interfaces and its own orientation of the contact, which takes the strain. The learned potential PET-MAD chose each cell's endings and arrangement. Our DFT code then relaxed all but the semiconductor's middle in r²SCAN (PAW, 480 eV). A barrier joins r²SCAN's Fermi level to the bulk's HSE06 band edges through the electrostatic potential in that middle, with spin–orbit coupling in the valence edge. It is the named face's, and the interface energy is the mean of that face's and the opposite one's. The interface energy is against the bulk semiconductor and the strained contact, whose strain energy is the learned potential's, at the chemical potentials given, which are in the middle of any range that is left free, and against the pure element for any added atoms. That with no reservoir has each cell at the potentials that favour it least, of those that the two crystals allow. A relaxation has settled once its forces are under 0.12 eV/Å and the next step promises under 0.03 eV, or once they are under 0.35 eV/Å and two steps have gained under 0.03 eV.", "check_against_measurements": {"summary": "This method failed its comparison with measurements on such contacts. Against 8 published barriers of cleanly laid or reacted contacts on bare 6H-SiC, it was 0.39 eV off (root mean square), and 0.18 eV too high on average. Seven more, on oxygen-covered 3C-SiC, were 0.71 eV too low. Over all 15, the difference between two contacts was 0.51 eV off, which is worse than the 0.41 eV of predicting none, and had the right sign in only 12 of 23 pairs that differ by 0.2 eV or more. Most compounds, and interface energies, are unchecked. The calculated gaps are 0.11 to 0.14 eV under the measured ones in Hara's thesis (Kyoto University). So these values are this method's, and aren't known to be a real contact's.", "properties": {}}, "notes": ["on this polar face the barrier is rough, as the potential's slope in the semiconductor's middle is followed in a straight line to the face", "every interface is clean and at 0 K; the search lets the outer 3 to 4 Å of each crystal mix, which for a reactive metal can take up most or all of the contact, as that may be only 11 Å thick", "the search is short and can miss the lowest arrangement, and the barriers have no image lowering or band bending", "the k-mesh is shifted to leave out the zone's centre, so states at a band's very edge aren't sampled; a negative barrier means that the Fermi level lies in the band, and its size is rough", "VASP supplied the band edges' small steps from the k-mesh to the true extrema, and the spin–orbit shift", "the search could add or remove outer atoms, so the element that meets the contact needn't be the one that usually ends this face"], "electron_barrier_eV": 1.25, "hole_barrier_eV": 1.66, "hse06_band_gap_eV": 2.91, "interface_energy_J_per_m2": 1.71, "interface_energy_with_no_reservoir_J_per_m2": 2.72, "values_are": "means over the cells", "cells_without_a_result": 0, "barrier_standard_error_eV": 0.19, "barrier_standard_error_is": "from the 0.27 eV by which such a contact's cells usually scatter", "chemical_potentials_against_the_elements_eV": {"Si": -0.36, "C": -0.36, "Pt": -0.91, "In": -0.46}, "cells": [{"contact_face": "(111)", "contact_strains_percent": [3.8, 3.8], "area_angstrom2": 57.4, "formula": "C56In24Pt17Si64", "electron_barrier_eV": 1.23, "hole_barrier_eV": 1.68, "interface_energy_J_per_m2": 1.66, "rough_electron_barrier_at_the_opposite_face_eV": 1.08, "k_mesh": [4, 4, 1], "largest_force_eV_per_angstrom": 0.028, "relaxation_settled": true, "thickest_mixed_layer_angstrom": 0.4, "contact_atoms": 41, "contact_atoms_over_3.6_angstrom_from_the_semiconductors": 27, "structure_from_the_learned_potential": {"lattice_angstrom": [[-1.538, 7.993, 0.0], [-6.153, -5.329, 0.0], [1.006, -0.199, 38.458]], "species": ["In", "In", "In", "In", "In", "In", "Pt", "Pt", "Pt", "Pt", "Si", "Si", "Si", "Si", "Si", "Si", "Si", "C", "C", "C", "C", "C", "C", "C", "Si", "Si", "Si", "Si", "Si", "Si", "Si", "C", "C", "C", "C", "C", "C", "C", "Si", "Si", "Si", "Si", "Si", "Si", "Si", "C", "C", "C", "C", "C", "C", "C", "Si", "Si", "Si", "Si", "Si", "Si", "Si", "C", "C", "C", "C", "C", "C", "C", "Si", "Si", "Si", "Si", "Si", "Si", "Si", "C", "C", "C", "C", "C", "C", "C", "Si", "Si", "Si", "Si", "Si", "Si", "Si", "C", "C", "C", "C", "C", "C", "C", "Si", "Si", "Si", "Si", "Si", "Si", "Si", "C", "C", "C", "C", "C", "C", "C", "Si", "Si", "Si", "Si", "Si", "Si", "Si", "C", "C", "C", "C", "C", "C", "C", "Si", "Si", "Si", "Si", "Si", "Si", "Si", "Pt", "Si", "Pt", "Pt", "Pt", "In", "In", "In", "In", "In", "In", "Pt", "Pt", "Pt", "In", "In", "In", "In", "In", "In", "Pt", "Pt", "Pt", "In", "In", "In", "In", "In", "In", "Pt", "Pt", "Pt"], "cartesian_positions_angstrom": [[-1.497, 6.348, -14.31], [-4.643, -2.429, -14.24], [-3.057, 2.03, -13.774], [-6.231, -4.571, -12.532], [-3.652, 4.999, -12.558], [-5.322, 0.054, -12.239], [-4.605, -2.566, -11.297], [-1.578, 6.29, -11.287], [-4.49, 2.693, -11.141], [-1.554, 2.495, -11.049], [-1.931, 4.47, -9.791], [-6.374, 2.207, -9.787], [-3.127, 1.362, -9.773], [-4.099, -0.872, -9.75], [-4.433, 4.632, -9.692], [-1.689, -1.04, -9.682], [-6.032, -3.714, -9.686], [-6.167, 1.794, -7.926], [-1.563, 4.447, -7.915], [-4.577, -0.898, -7.897], [-3.083, 1.734, -7.899], [-4.634, 4.446, -7.831], [-6.159, -3.53, -7.827], [-1.509, -0.891, -7.814], [-6.151, 0.004, -7.331], [-1.556, 2.668, -7.269], [-4.619, 2.651, -7.267], [-4.619, -2.656, -7.215], [-7.682, 2.673, -7.207], [-3.077, 5.327, -7.2], [-3.061, -0.009, -7.19], [-4.618, -2.659, -5.332], [-6.153, -0.001, -5.398], [-3.075, -0.001, -5.321], [-4.617, 2.658, -5.364], [0.003, 0.001, -5.329], [-1.549, 2.667, -5.364], [-3.076, 5.326, -5.324], [-6.159, -3.548, -4.715], [-1.532, 4.44, -4.724], [-4.622, -0.884, -4.716], [-6.15, 1.769, -4.724], [-1.535, -0.89, -4.702], [-3.079, 1.781, -4.715], [-4.618, 4.435, -4.714], [-6.153, -3.553, -2.831], [-1.538, 4.441, -2.831], [-4.615, -0.888, -2.831], [-6.153, 1.776, -2.831], [-1.538, -0.888, -2.831], [-3.077, 1.776, -2.831], [-4.615, 4.441, -2.831], [-1.538, 0.888, -2.204], [-3.077, 3.553, -2.204], [-6.153, -1.776, -2.204], [-1.538, 6.217, -2.204], [-3.077, -1.776, -2.204], [-4.615, 0.888, -2.204], [-6.153, 3.553, -2.204], [-1.538, 0.888, -0.317], [-3.077, 3.553, -0.317], [-6.153, -1.776, -0.317], [-1.538, 6.217, -0.317], [-3.077, -1.776, -0.317], [-4.615, 0.888, -0.317], [-6.153, 3.553, -0.317], [-4.615, -2.664, 0.314], [-6.153, 0.0, 0.314], [-3.077, 0.0, 0.314], [-4.615, 2.664, 0.314], [0.0, 0.0, 0.314], [-1.538, 2.664, 0.314], [-3.077, 5.329, 0.314], [-4.615, -2.664, 2.206], [-6.153, 0.0, 2.206], [-3.077, 0.0, 2.206], [-4.615, 2.664, 2.206], [0.0, 0.0, 2.206], [-1.538, 2.664, 2.206], [-3.077, 5.329, 2.206], [-1.538, 0.888, 2.831], [-3.077, 3.553, 2.831], [-6.153, -1.776, 2.831], [-1.538, 6.217, 2.831], [-3.077, -1.776, 2.831], [-4.615, 0.888, 2.831], [-6.153, 3.553, 2.831], [-1.528, 0.89, 4.718], [-3.076, 3.559, 4.722], [-6.153, -1.775, 4.726], [-1.543, 6.208, 4.718], [-3.083, -1.766, 4.718], [-4.61, 0.886, 4.723], [-6.158, 3.551, 4.722], [-6.151, -3.546, 5.363], [-1.534, 4.436, 5.363], [-4.622, -0.888, 5.363], [-6.16, 1.763, 5.334], [-1.538, -0.887, 5.34], [-3.061, 1.779, 5.334], [-4.624, 4.454, 5.334], [-4.632, 4.46, 7.213], [-6.161, 1.754, 7.213], [-3.053, 1.783, 7.213], [-1.538, -0.887, 7.227], [-4.628, -0.889, 7.272], [-6.148, -3.539, 7.272], [-1.53, 4.432, 7.272], [-4.615, 2.666, 7.745], [-7.681, 2.666, 7.843], [-3.083, 0.011, 7.842], [-3.082, 5.32, 7.842], [-4.614, -2.657, 7.931], [-6.159, -0.001, 7.93], [-1.534, 2.662, 7.93], [-4.617, 2.666, 9.566], [-3.086, 0.028, 9.72], [-7.667, 2.66, 9.722], [-3.096, 5.311, 9.721], [-4.61, -2.662, 9.902], [-6.159, 0.005, 9.901], [-1.542, 2.661, 9.902], [-1.54, -0.886, 10.293], [-6.098, 1.843, 10.365], [-4.587, 4.362, 10.366], [-3.163, 1.794, 10.365], [-4.562, -0.846, 10.532], [-6.147, -3.618, 10.534], [-1.601, 4.471, 10.536], [-4.617, 2.666, 12.2], [-1.543, -0.883, 12.595], [-3.888, -0.154, 12.789], [-2.548, 4.717, 12.791], [-5.895, -4.548, 12.795], [-3.786, -2.802, 13.451], [-6.454, 0.801, 13.45], [-2.085, 2.016, 13.454], [-2.597, 4.504, 15.497], [-4.052, -0.011, 15.496], [-5.692, -4.492, 15.498], [-2.061, 1.82, 16.287], [-3.648, -2.685, 16.289], [-6.635, 0.857, 16.289], [-4.626, 2.667, 17.08], [-6.169, -1.78, 17.075], [-1.549, -0.888, 17.11], [-2.073, 1.767, 19.033], [-3.61, -2.649, 19.029], [-6.667, 0.889, 19.03], [-4.63, 2.654, 19.828], [-6.164, -1.776, 19.821], [-1.563, -0.882, 19.85], [-5.646, -4.446, 20.613], [-2.581, 4.451, 20.576], [-4.123, -0.004, 20.719], [-4.572, 2.654, 22.594], [-6.19, -1.808, 22.574], [-1.556, -0.822, 22.611], [-5.674, -4.424, 23.317], [-2.579, 4.434, 23.26], [-4.042, 0.042, 23.477]]}, "structure_relaxed_in_r2scan": {"lattice_angstrom": [[-1.538, 7.993, 0.0], [-6.153, -5.329, 0.0], [0.886, -0.154, 38.469]], "species": ["In", "In", "In", "In", "In", "In", "Pt", "Pt", "Pt", "Pt", "Si", "Si", "Si", "Si", "Si", "Si", "Si", "C", "C", "C", "C", "C", "C", "C", "Si", "Si", "Si", "Si", "Si", "Si", "Si", "C", "C", "C", "C", "C", "C", "C", "Si", "Si", "Si", "Si", "Si", "Si", "Si", "C", "C", "C", "C", "C", "C", "C", "Si", "Si", "Si", "Si", "Si", "Si", "Si", "C", "C", "C", "C", "C", "C", "C", "Si", "Si", "Si", "Si", "Si", "Si", "Si", "C", "C", "C", "C", "C", "C", "C", "Si", "Si", "Si", "Si", "Si", "Si", "Si", "C", "C", "C", "C", "C", "C", "C", "Si", "Si", "Si", "Si", "Si", "Si", "Si", "C", "C", "C", "C", "C", "C", "C", "Si", "Si", "Si", "Si", "Si", "Si", "Si", "C", "C", "C", "C", "C", "C", "C", "Si", "Si", "Si", "Si", "Si", "Si", "Si", "Pt", "Si", "Pt", "Pt", "Pt", "In", "In", "In", "In", "In", "In", "Pt", "Pt", "Pt", "In", "In", "In", "In", "In", "In", "Pt", "Pt", "Pt", "In", "In", "In", "In", "In", "In", "Pt", "Pt", "Pt"], "cartesian_positions_angstrom": [[-1.431, 6.325, -14.298], [-4.529, -2.491, -14.236], [-2.997, 1.974, -13.866], [-6.236, -4.579, -12.531], [-3.529, 4.848, -12.551], [-5.287, -0.065, -12.268], [-4.541, -2.598, -11.302], [-1.501, 6.239, -11.29], [-4.63, 2.67, -11.12], [-1.593, 2.492, -11.058], [-1.944, 4.459, -9.774], [-6.453, 2.222, -9.747], [-3.196, 1.445, -9.771], [-4.018, -0.873, -9.77], [-4.418, 4.583, -9.678], [-1.644, -1.129, -9.687], [-6.04, -3.68, -9.7], [-6.18, 1.806, -7.908], [-1.564, 4.454, -7.906], [-4.567, -0.888, -7.919], [-3.094, 1.751, -7.891], [-4.632, 4.449, -7.818], [-6.162, -3.513, -7.832], [-1.509, -0.89, -7.815], [-6.147, 0.008, -7.339], [-1.559, 2.679, -7.27], [-4.628, 2.656, -7.257], [-4.621, -2.646, -7.224], [-7.688, 2.685, -7.203], [-3.075, 5.331, -7.185], [-3.064, -0.0, -7.201], [-4.619, -2.654, -5.335], [-6.15, -0.0, -5.398], [-3.074, 0.002, -5.326], [-4.62, 2.661, -5.355], [0.0, 0.008, -5.324], [-1.552, 2.67, -5.362], [-3.077, 5.33, -5.316], [-6.16, -3.542, -4.717], [-1.531, 4.441, -4.726], [-4.622, -0.881, -4.72], [-6.153, 1.771, -4.727], [-1.536, -0.885, -4.705], [-3.081, 1.783, -4.717], [-4.621, 4.438, -4.715], [-6.153, -3.553, -2.831], [-1.538, 4.441, -2.831], [-4.615, -0.888, -2.831], [-6.153, 1.776, -2.831], [-1.538, -0.888, -2.831], [-3.077, 1.776, -2.831], [-4.615, 4.441, -2.831], [-1.538, 0.888, -2.204], [-3.077, 3.553, -2.204], [-6.153, -1.776, -2.204], [-1.538, 6.217, -2.204], [-3.077, -1.776, -2.204], [-4.615, 0.888, -2.204], [-6.153, 3.553, -2.204], [-1.538, 0.888, -0.317], [-3.077, 3.553, -0.317], [-6.153, -1.776, -0.317], [-1.538, 6.217, -0.317], [-3.077, -1.776, -0.317], [-4.615, 0.888, -0.317], [-6.153, 3.553, -0.317], [-4.615, -2.664, 0.314], [-6.153, 0.0, 0.314], [-3.077, 0.0, 0.314], [-4.615, 2.664, 0.314], [0.0, 0.0, 0.314], [-1.538, 2.664, 0.314], [-3.077, 5.329, 0.314], [-4.615, -2.664, 2.206], [-6.153, 0.0, 2.206], [-3.077, 0.0, 2.206], [-4.615, 2.664, 2.206], [0.0, 0.0, 2.206], [-1.538, 2.664, 2.206], [-3.077, 5.329, 2.206], [-1.538, 0.888, 2.831], [-3.077, 3.553, 2.831], [-6.153, -1.776, 2.831], [-1.538, 6.217, 2.831], [-3.077, -1.776, 2.831], [-4.615, 0.888, 2.831], [-6.153, 3.553, 2.831], [-1.529, 0.889, 4.715], [-3.076, 3.558, 4.72], [-6.153, -1.776, 4.723], [-1.542, 6.209, 4.715], [-3.082, -1.769, 4.715], [-4.611, 0.886, 4.72], [-6.158, 3.551, 4.72], [-6.152, -3.546, 5.36], [-1.534, 4.437, 5.361], [-4.621, -0.888, 5.36], [-6.158, 1.764, 5.335], [-1.538, -0.888, 5.34], [-3.063, 1.779, 5.334], [-4.623, 4.451, 5.334], [-4.628, 4.455, 7.211], [-6.159, 1.758, 7.212], [-3.057, 1.782, 7.211], [-1.538, -0.888, 7.223], [-4.625, -0.889, 7.263], [-6.15, -3.542, 7.263], [-1.53, 4.435, 7.265], [-4.615, 2.665, 7.759], [-7.682, 2.665, 7.848], [-3.08, 0.01, 7.846], [-3.082, 5.321, 7.849], [-4.614, -2.659, 7.921], [-6.156, -0.001, 7.924], [-1.534, 2.664, 7.923], [-4.614, 2.663, 9.592], [-3.073, 0.025, 9.722], [-7.67, 2.656, 9.723], [-3.098, 5.318, 9.726], [-4.61, -2.662, 9.875], [-6.152, 0.004, 9.886], [-1.537, 2.665, 9.881], [-1.534, -0.886, 10.31], [-6.108, 1.833, 10.363], [-4.594, 4.375, 10.352], [-3.14, 1.79, 10.358], [-4.56, -0.856, 10.518], [-6.145, -3.607, 10.52], [-1.592, 4.47, 10.522], [-4.584, 2.672, 12.203], [-1.515, -0.885, 12.61], [-3.852, -0.166, 12.747], [-2.464, 4.738, 12.774], [-5.888, -4.534, 12.759], [-3.748, -2.803, 13.459], [-6.427, 0.848, 13.484], [-2.082, 2.007, 13.465], [-2.587, 4.479, 15.509], [-4.058, -0.024, 15.49], [-5.668, -4.517, 15.491], [-2.069, 1.796, 16.255], [-3.645, -2.688, 16.25], [-6.626, 0.834, 16.282], [-4.647, 2.666, 17.113], [-6.174, -1.804, 17.089], [-1.577, -0.888, 17.121], [-2.06, 1.757, 18.994], [-3.586, -2.661, 18.996], [-6.653, 0.88, 19.004], [-4.631, 2.649, 19.856], [-6.159, -1.776, 19.841], [-1.573, -0.886, 19.846], [-5.662, -4.442, 20.58], [-2.577, 4.448, 20.567], [-4.135, -0.004, 20.719], [-4.582, 2.657, 22.604], [-6.21, -1.814, 22.603], [-1.581, -0.828, 22.606], [-5.668, -4.436, 23.303], [-2.604, 4.458, 23.262], [-4.082, 0.041, 23.505]]}}, {"contact_face": "(111)", "contact_strains_percent": [1.9, 1.9], "area_angstrom2": 73.8, "formula": "C81In32Pt22Si91", "electron_barrier_eV": 1.27, "hole_barrier_eV": 1.63, "interface_energy_J_per_m2": 1.76, "rough_electron_barrier_at_the_opposite_face_eV": 1.04, "k_mesh": [4, 4, 1], "largest_force_eV_per_angstrom": 0.1, "relaxation_settled": true, "thickest_mixed_layer_angstrom": 0.3, "contact_atoms": 54, "contact_atoms_over_3.6_angstrom_from_the_semiconductors": 36, "structure_from_the_learned_potential": {"lattice_angstrom": [[9.23, 0.0, 0.0], [-4.615, 7.993, 0.0], [1.719, -3.661, 41.157]], "species": ["In", "In", "In", "In", "In", "In", "In", "In", "Pt", "Pt", "Pt", "Pt", "Pt", "Si", "Si", "Si", "Si", "Si", "Si", "Si", "Si", "Si", "C", "C", "C", "C", "C", "C", "C", "C", "C", "Si", "Si", "Si", "Si", "Si", "Si", "Si", "Si", "Si", "C", "C", "C", "C", "C", "C", "C", "C", "C", "Si", "Si", "Si", "Si", "Si", "Si", "Si", "Si", "Si", "C", "C", "C", "C", "C", "C", "C", "C", "C", "Si", "Si", "Si", "Si", "Si", "Si", "Si", "Si", "Si", "C", "C", "C", "C", "C", "C", "C", "C", "C", "Si", "Si", "Si", "Si", "Si", "Si", "Si", "Si", "Si", "C", "C", "C", "C", "C", "C", "C", "C", "C", "Si", "Si", "Si", "Si", "Si", "Si", "Si", "Si", "Si", "C", "C", "C", "C", "C", "C", "C", "C", "C", "Si", "Si", "Si", "Si", "Si", "Si", "Si", "Si", "Si", "C", "C", "C", "C", "C", "C", "C", "C", "C", "Si", "Si", "Si", "Si", "Si", "Si", "Si", "Si", "Si", "C", "C", "C", "C", "C", "C", "C", "C", "C", "Si", "Si", "Si", "Si", "Si", "Si", "Si", "Si", "Si", "C", "C", "C", "C", "C", "C", "C", "C", "C", "Si", "Si", "Si", "Si", "Si", "Si", "Si", "Si", "Si", "Pt", "Pt", "Si", "Pt", "Pt", "Pt", "In", "In", "In", "In", "In", "In", "In", "In", "Pt", "Pt", "Pt", "Pt", "In", "In", "In", "In", "In", "In", "In", "In", "Pt", "Pt", "Pt", "Pt", "In", "In", "In", "In", "In", "In", "In", "In", "Pt", "Pt", "Pt", "Pt"], "cartesian_positions_angstrom": [[2.257, 2.404, -16.693], [6.969, 2.406, -16.697], [4.616, 6.498, -16.566], [-0.002, 6.434, -16.518], [-2.366, 5.004, -15.101], [2.37, 5.004, -15.098], [-0.004, 1.153, -14.938], [4.617, 1.607, -14.709], [-0.001, 5.285, -13.722], [1.919, 2.741, -13.697], [7.308, 2.743, -13.694], [3.254, 7.046, -13.606], [-3.25, 7.052, -13.611], [-0.002, 3.406, -12.384], [1.346, 6.577, -12.308], [-1.343, 6.582, -12.308], [2.033, 0.861, -12.287], [7.194, 0.859, -12.29], [4.622, 5.782, -12.197], [5.786, 3.584, -12.17], [3.443, 3.576, -12.172], [4.614, 0.745, -12.116], [-0.002, 3.525, -10.492], [1.52, 6.226, -10.439], [-1.521, 6.228, -10.439], [1.579, 0.886, -10.435], [7.651, 0.887, -10.436], [4.614, 6.192, -10.357], [3.095, 3.553, -10.33], [6.133, 3.552, -10.328], [4.615, 0.904, -10.251], [-0.001, 1.754, -9.848], [1.53, 4.441, -9.82], [-1.532, 4.442, -9.82], [-3.068, 7.098, -9.787], [3.066, 7.099, -9.788], [-0.0, 7.106, -9.719], [3.078, 1.782, -9.699], [6.151, 1.782, -9.698], [4.614, 4.441, -9.663], [-0.001, 1.77, -7.933], [1.526, 4.442, -7.912], [-1.528, 4.442, -7.911], [-3.07, 7.104, -7.893], [3.068, 7.104, -7.894], [-0.001, 7.096, -7.846], [3.068, 1.78, -7.832], [6.16, 1.78, -7.832], [4.614, 4.44, -7.813], [-0.001, -0.001, -7.262], [1.524, 2.667, -7.248], [-1.526, 2.668, -7.247], [-0.001, 5.322, -7.239], [-3.065, 5.331, -7.235], [3.062, 5.331, -7.235], [-1.542, 7.99, -7.223], [6.155, -0.003, -7.223], [4.614, 2.661, -7.199], [-0.001, -0.0, -5.362], [7.697, 2.667, -5.353], [6.159, 5.33, -5.346], [-1.541, 7.991, -5.339], [1.531, 2.667, -5.353], [-0.002, 5.325, -5.348], [1.538, 7.991, -5.338], [4.614, 2.662, -5.324], [3.068, 5.33, -5.346], [3.077, 7.106, -4.718], [6.158, 1.776, -4.715], [4.614, 4.444, -4.717], [-3.078, 7.106, -4.718], [-0.001, 1.775, -4.72], [-1.536, 4.44, -4.716], [-0.001, 7.102, -4.716], [3.071, 1.776, -4.715], [1.534, 4.44, -4.716], [3.077, 7.105, -2.831], [6.153, 1.776, -2.831], [4.615, 4.441, -2.831], [-3.077, 7.105, -2.831], [0.0, 1.776, -2.831], [-1.538, 4.441, -2.831], [0.0, 7.105, -2.831], [3.077, 1.776, -2.831], [1.538, 4.441, -2.831], [1.538, 6.217, -2.204], [4.615, 0.888, -2.204], [3.077, 3.553, -2.204], [4.615, 6.217, -2.204], [7.692, 0.888, -2.204], [6.153, 3.553, -2.204], [-1.538, 6.217, -2.204], [1.538, 0.888, -2.204], [0.0, 3.553, -2.204], [1.538, 6.217, -0.317], [4.615, 0.888, -0.317], [3.077, 3.553, -0.317], [4.615, 6.217, -0.317], [7.692, 0.888, -0.317], [6.153, 3.553, -0.317], [-1.538, 6.217, -0.317], [1.538, 0.888, -0.317], [0.0, 3.553, -0.317], [0.0, 0.0, 0.314], [7.692, 2.664, 0.314], [6.153, 5.329, 0.314], [-1.538, 7.993, 0.314], [1.538, 2.664, 0.314], [0.0, 5.329, 0.314], [1.538, 7.993, 0.314], [4.615, 2.664, 0.314], [3.077, 5.329, 0.314], [0.0, 0.0, 2.206], [7.692, 2.664, 2.206], [6.153, 5.329, 2.206], [-1.538, 7.993, 2.206], [1.538, 2.664, 2.206], [0.0, 5.329, 2.206], [1.538, 7.993, 2.206], [4.615, 2.664, 2.206], [3.077, 5.329, 2.206], [1.538, 6.217, 2.831], [4.615, 0.888, 2.831], [3.077, 3.553, 2.831], [4.615, 6.217, 2.831], [7.692, 0.888, 2.831], [6.153, 3.553, 2.831], [-1.538, 6.217, 2.831], [1.538, 0.888, 2.831], [0.0, 3.553, 2.831], [1.538, 6.216, 4.728], [4.612, 0.89, 4.728], [3.069, 3.55, 4.725], [4.622, 6.218, 4.711], [7.7, 0.894, 4.72], [6.156, 3.561, 4.711], [-1.544, 6.215, 4.718], [1.535, 0.894, 4.728], [0.002, 3.548, 4.728], [3.09, 7.106, 5.328], [6.16, 1.79, 5.328], [4.61, 4.439, 5.328], [-3.077, 7.115, 5.346], [0.003, 1.779, 5.377], [-1.531, 4.438, 5.346], [-0.013, 7.099, 5.343], [3.068, 1.775, 5.364], [1.532, 4.436, 5.365], [6.167, 1.796, 7.203], [3.1, 7.11, 7.203], [4.604, 4.437, 7.205], [-0.02, 7.096, 7.232], [-1.528, 4.437, 7.24], [-3.077, 7.118, 7.239], [1.528, 4.435, 7.274], [3.066, 1.772, 7.274], [0.005, 1.781, 7.302], [1.542, 7.997, 7.742], [6.15, 5.328, 7.789], [4.623, 2.658, 7.837], [3.073, 5.341, 7.838], [-4.608, 7.989, 7.905], [-1.542, 2.675, 7.906], [-0.008, 5.329, 7.907], [-1.544, 7.989, 7.907], [1.544, 2.669, 7.956], [1.539, 7.997, 9.558], [6.128, 5.316, 9.627], [4.636, 2.642, 9.724], [3.065, 5.364, 9.724], [-4.604, 7.973, 9.857], [-1.552, 2.687, 9.858], [-0.021, 5.338, 9.86], [-1.544, 7.974, 9.859], [1.555, 2.676, 9.92], [4.611, 4.442, 10.296], [6.145, 1.694, 10.36], [2.999, 7.144, 10.36], [0.084, 7.156, 10.378], [-3.067, 6.992, 10.467], [-1.633, 4.509, 10.469], [1.566, 4.498, 10.497], [3.138, 1.776, 10.496], [-0.01, 1.773, 10.52], [1.588, 8.019, 12.214], [-2.919, 5.421, 12.465], [4.044, 4.109, 12.556], [-0.619, 1.413, 12.78], [1.981, 5.285, 12.752], [4.028, 1.736, 12.752], [-0.62, 6.744, 13.363], [1.577, 2.69, 13.464], [6.478, 2.815, 13.539], [4.143, 6.862, 13.549], [-2.901, 5.422, 15.357], [4.042, 1.445, 15.45], [1.74, 5.433, 15.453], [-0.582, 1.434, 15.544], [4.046, 6.767, 16.344], [6.354, 2.776, 16.332], [-0.606, 6.741, 16.202], [1.726, 2.767, 16.306], [-0.582, 4.124, 17.157], [1.755, 0.088, 17.133], [4.045, 4.102, 17.166], [6.311, 0.09, 17.159], [4.014, 6.745, 19.076], [6.338, 2.768, 19.07], [-0.572, 6.746, 19.004], [1.723, 2.787, 19.059], [6.327, 0.069, 19.92], [4.018, 4.101, 19.932], [1.725, 0.093, 19.87], [-0.576, 4.11, 19.918], [-2.885, 5.437, 20.756], [-0.587, 1.43, 20.705], [1.715, 5.419, 20.888], [4.028, 1.42, 20.706], [6.335, 0.041, 22.695], [3.999, 4.097, 22.705], [1.717, 0.139, 22.648], [-0.56, 4.098, 22.698], [4.071, 1.432, 23.396], [1.716, 5.392, 23.717], [-0.638, 1.436, 23.397], [-2.898, 5.418, 23.46]]}, "structure_relaxed_in_r2scan": {"lattice_angstrom": [[9.23, 0.0, 0.0], [-4.615, 7.993, 0.0], [1.644, -3.629, 41.126]], "species": ["In", "In", "In", "In", "In", "In", "In", "In", "Pt", "Pt", "Pt", "Pt", "Pt", "Si", "Si", "Si", "Si", "Si", "Si", "Si", "Si", "Si", "C", "C", "C", "C", "C", "C", "C", "C", "C", "Si", "Si", "Si", "Si", "Si", "Si", "Si", "Si", "Si", "C", "C", "C", "C", "C", "C", "C", "C", "C", "Si", "Si", "Si", "Si", "Si", "Si", "Si", "Si", "Si", "C", "C", "C", "C", "C", "C", "C", "C", "C", "Si", "Si", "Si", "Si", "Si", "Si", "Si", "Si", "Si", "C", "C", "C", "C", "C", "C", "C", "C", "C", "Si", "Si", "Si", "Si", "Si", "Si", "Si", "Si", "Si", "C", "C", "C", "C", "C", "C", "C", "C", "C", "Si", "Si", "Si", "Si", "Si", "Si", "Si", "Si", "Si", "C", "C", "C", "C", "C", "C", "C", "C", "C", "Si", "Si", "Si", "Si", "Si", "Si", "Si", "Si", "Si", "C", "C", "C", "C", "C", "C", "C", "C", "C", "Si", "Si", "Si", "Si", "Si", "Si", "Si", "Si", "Si", "C", "C", "C", "C", "C", "C", "C", "C", "C", "Si", "Si", "Si", "Si", "Si", "Si", "Si", "Si", "Si", "C", "C", "C", "C", "C", "C", "C", "C", "C", "Si", "Si", "Si", "Si", "Si", "Si", "Si", "Si", "Si", "Pt", "Pt", "Si", "Pt", "Pt", "Pt", "In", "In", "In", "In", "In", "In", "In", "In", "Pt", "Pt", "Pt", "Pt", "In", "In", "In", "In", "In", "In", "In", "In", "Pt", "Pt", "Pt", "Pt", "In", "In", "In", "In", "In", "In", "In", "In", "Pt", "Pt", "Pt", "Pt"], "cartesian_positions_angstrom": [[2.3, 2.386, -16.665], [6.998, 2.392, -16.676], [4.67, 6.471, -16.579], [0.017, 6.407, -16.532], [-2.375, 4.971, -15.058], [2.409, 4.985, -15.073], [0.021, 1.13, -14.95], [4.611, 1.527, -14.734], [0.031, 5.361, -13.749], [1.888, 2.713, -13.695], [7.344, 2.678, -13.69], [3.225, 7.088, -13.607], [-3.261, 7.036, -13.588], [0.0, 3.462, -12.42], [1.33, 6.619, -12.265], [-1.331, 6.59, -12.292], [2.019, 0.855, -12.275], [7.22, 0.868, -12.24], [4.555, 5.791, -12.199], [5.763, 3.544, -12.208], [3.428, 3.602, -12.193], [4.603, 0.717, -12.134], [0.0, 3.539, -10.508], [1.517, 6.237, -10.41], [-1.522, 6.233, -10.425], [1.571, 0.885, -10.425], [7.655, 0.889, -10.405], [4.604, 6.2, -10.357], [3.094, 3.552, -10.331], [6.127, 3.559, -10.348], [4.613, 0.904, -10.253], [0.001, 1.77, -9.847], [1.531, 4.444, -9.827], [-1.535, 4.442, -9.835], [-3.074, 7.1, -9.793], [3.063, 7.102, -9.774], [-0.004, 7.111, -9.706], [3.075, 1.787, -9.705], [6.145, 1.791, -9.701], [4.609, 4.443, -9.673], [0.0, 1.775, -7.926], [1.526, 4.443, -7.908], [-1.53, 4.441, -7.914], [-3.072, 7.105, -7.891], [3.068, 7.106, -7.88], [-0.003, 7.101, -7.837], [3.069, 1.78, -7.833], [6.156, 1.783, -7.832], [4.614, 4.442, -7.818], [-0.0, 0.001, -7.263], [1.526, 2.67, -7.252], [-1.528, 2.67, -7.254], [-0.003, 5.321, -7.244], [-3.064, 5.331, -7.244], [3.062, 5.331, -7.24], [-1.546, 7.992, -7.226], [6.154, 0.0, -7.225], [4.612, 2.664, -7.207], [-0.001, 0.002, -5.359], [7.696, 2.668, -5.353], [6.159, 5.331, -5.348], [-1.542, 7.993, -5.337], [1.531, 2.668, -5.352], [-0.002, 5.326, -5.348], [1.538, 7.994, -5.337], [4.613, 2.664, -5.326], [3.068, 5.331, -5.346], [3.076, 7.106, -4.72], [6.156, 1.778, -4.718], [4.614, 4.444, -4.72], [-3.078, 7.106, -4.72], [-0.001, 1.778, -4.722], [-1.536, 4.441, -4.719], [-0.002, 7.103, -4.718], [3.071, 1.777, -4.717], [1.534, 4.441, -4.718], [3.077, 7.105, -2.831], [6.153, 1.776, -2.831], [4.615, 4.441, -2.831], [-3.077, 7.105, -2.831], [0.0, 1.776, -2.831], [-1.538, 4.441, -2.831], [0.0, 7.105, -2.831], [3.077, 1.776, -2.831], [1.538, 4.441, -2.831], [1.538, 6.217, -2.204], [4.615, 0.888, -2.204], [3.077, 3.553, -2.204], [4.615, 6.217, -2.204], [7.692, 0.888, -2.204], [6.153, 3.553, -2.204], [-1.538, 6.217, -2.204], [1.538, 0.888, -2.204], [0.0, 3.553, -2.204], [1.538, 6.217, -0.317], [4.615, 0.888, -0.317], [3.077, 3.553, -0.317], [4.615, 6.217, -0.317], [7.692, 0.888, -0.317], [6.153, 3.553, -0.317], [-1.538, 6.217, -0.317], [1.538, 0.888, -0.317], [0.0, 3.553, -0.317], [0.0, 0.0, 0.314], [7.692, 2.664, 0.314], [6.153, 5.329, 0.314], [-1.538, 7.993, 0.314], [1.538, 2.664, 0.314], [0.0, 5.329, 0.314], [1.538, 7.993, 0.314], [4.615, 2.664, 0.314], [3.077, 5.329, 0.314], [0.0, 0.0, 2.206], [7.692, 2.664, 2.206], [6.153, 5.329, 2.206], [-1.538, 7.993, 2.206], [1.538, 2.664, 2.206], [0.0, 5.329, 2.206], [1.538, 7.993, 2.206], [4.615, 2.664, 2.206], [3.077, 5.329, 2.206], [1.538, 6.217, 2.831], [4.615, 0.888, 2.831], [3.077, 3.553, 2.831], [4.615, 6.217, 2.831], [7.692, 0.888, 2.831], [6.153, 3.553, 2.831], [-1.538, 6.217, 2.831], [1.538, 0.888, 2.831], [0.0, 3.553, 2.831], [1.535, 6.211, 4.724], [4.61, 0.884, 4.723], [3.065, 3.544, 4.718], [4.618, 6.212, 4.708], [7.696, 0.888, 4.716], [6.153, 3.553, 4.708], [-1.546, 6.21, 4.716], [1.531, 0.888, 4.723], [-0.002, 3.543, 4.724], [3.086, 7.102, 5.332], [6.158, 1.781, 5.332], [4.606, 4.432, 5.328], [-3.081, 7.108, 5.348], [-0.002, 1.772, 5.379], [-1.535, 4.432, 5.349], [-0.014, 7.094, 5.345], [3.065, 1.769, 5.362], [1.528, 4.43, 5.363], [6.162, 1.78, 7.204], [3.09, 7.101, 7.204], [4.596, 4.423, 7.196], [-0.021, 7.088, 7.232], [-1.535, 4.429, 7.236], [-3.082, 7.105, 7.234], [1.519, 4.425, 7.262], [3.058, 1.761, 7.26], [-0.003, 1.769, 7.3], [1.537, 7.986, 7.767], [6.138, 5.315, 7.799], [4.614, 2.641, 7.834], [3.062, 5.329, 7.834], [-4.614, 7.973, 7.916], [-1.55, 2.668, 7.915], [-0.015, 5.32, 7.913], [-1.55, 7.978, 7.908], [1.538, 2.659, 7.952], [1.537, 7.983, 9.596], [6.11, 5.297, 9.636], [4.619, 2.62, 9.704], [3.049, 5.338, 9.702], [-4.609, 7.953, 9.862], [-1.562, 2.68, 9.86], [-0.032, 5.328, 9.856], [-1.551, 7.958, 9.847], [1.544, 2.661, 9.897], [4.582, 4.411, 10.268], [6.13, 1.703, 10.37], [3.007, 7.103, 10.375], [0.064, 7.139, 10.395], [-3.069, 6.976, 10.472], [-1.643, 4.5, 10.481], [1.547, 4.482, 10.485], [3.119, 1.751, 10.483], [-0.02, 1.757, 10.522], [1.616, 8.038, 12.248], [-2.875, 5.454, 12.49], [4.149, 4.179, 12.56], [-0.574, 1.457, 12.784], [2.054, 5.318, 12.698], [4.093, 1.802, 12.696], [-0.616, 6.754, 13.349], [1.627, 2.736, 13.442], [6.525, 2.844, 13.572], [4.176, 6.903, 13.563], [-2.861, 5.457, 15.402], [4.088, 1.485, 15.424], [1.787, 5.443, 15.421], [-0.551, 1.459, 15.551], [4.06, 6.793, 16.327], [6.375, 2.82, 16.316], [-0.565, 6.809, 16.118], [1.755, 2.792, 16.29], [-0.566, 4.171, 17.138], [1.763, 0.12, 17.131], [4.048, 4.13, 17.184], [6.324, 0.121, 17.165], [4.028, 6.751, 19.064], [6.343, 2.759, 19.05], [-0.548, 6.762, 18.968], [1.757, 2.803, 19.036], [6.326, 0.077, 19.956], [4.034, 4.116, 19.963], [1.73, 0.119, 19.86], [-0.576, 4.122, 19.91], [-2.9, 5.458, 20.746], [-0.592, 1.448, 20.694], [1.699, 5.434, 20.854], [4.01, 1.442, 20.702], [6.325, 0.03, 22.708], [3.953, 4.089, 22.72], [1.704, 0.146, 22.643], [-0.569, 4.104, 22.687], [4.068, 1.422, 23.405], [1.696, 5.398, 23.683], [-0.652, 1.442, 23.399], [-2.917, 5.425, 23.464]]}}], "notes_on_the_results": {"notes": ["the search could add or remove atoms at the chemical potentials given, as if from a reservoir, and the interface energy includes what that gained; had the two crystals been their only source, with pure elements left over, the same cells would give 2.72 J/m², or less if those elements reacted in turn"]}, "run_times": ["structure search with the learned potential PET-MAD, 2 runs (161 to 226 atoms): 511 to 795 s each on 16 vCPUs (AMD EPYC, Intel Xeon).", "r²SCAN relaxation in our DFT code, 2 runs (161 to 226 atoms): 183 to 229 s each on 16 vCPUs (Intel Xeon).", "r²SCAN single point in our DFT code (161 atoms): 584 s on 16 vCPUs (AMD EPYC).", "r²SCAN single point in our DFT code (226 atoms): 423 s on 16 vCPUs (Intel Xeon)."]}